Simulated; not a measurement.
{"subject": "A step of wet etching: the Si–O bond of SiF₃–OAl(OH)₂(H₂O), attacked in water by H₃O⁺ (hydrolysis), with 3 further water molecules", "context": "The cluster is a free molecule that stands for one site of a silicate of Al, with no lattice to hold it. A metal starts with at most four neighbours here, fewer than it has in many solids, and so may react far more easily than its film. Its levels include its uptake of water, which is taken to be fast, so they aren't like for like with a nonmetal's. It can take up only the case's own few waters, which it shares with any second metal, so it may still have too few. The etchant is met in acid baths. Clusters and etchants are crossed systematically, so this needn't be a workable etch, and one step's rate isn't a film's etch rate.", "cluster_smiles": "[OH][Al]([OH])(<-[OH2])[O:2][Si:1](F)(F)F", "etchant_smiles": "[OH3+:3]", "numbered_atoms": "1 is the centre, 2 leaves it, and 3 or an atom like it attacks. Protons on N, O, S and halogens are free to move, so the names are of the starting forms.", "total_charge": 1, "method": {"search": "A learned potential (OrbMol-v2), with a correction for the solvent that we fitted to DFT, searched at random for the complexes, intermediates and saddles, with protons passing directly or by way of the other molecules. It kept only paths on which the named etchant breaks the named bond, though a water may bind the centre too, and which leave the cluster's other bonds whole. So an attack by another of the molecules, on another bond or on a capping group may be faster. It also left out structures with a further bridge to a metal, which can be much lower. Most of that search ran on a quicker network that we taught to copy the potential, which then refined the lowest. A second search tried more of the waters on each metal, and other ways of sharing them and their protons, at the minima and saddles of the likelier paths, and a third did so again at those that then seemed to decide the barrier. DFT converged those that seemed clearly lower, and ωB97M-V chose among them. B3LYP-D4 binds each of a metal's ligands about 10 kJ/mol more weakly than ωB97M-V. That, and its liking for H₃O⁺, were then allowed for in choosing those forms, the paths and the side wells. All structures are closed shells, so no path by way of radicals, or of the solid's own electrons and holes, was searched.", "structures_and_vibrations": "B3LYP-D4 in PySCF, in a C-PCM continuum of water with SMD's radii (but at least 2 Å for metals), then converged the lowest candidates, followed each saddle downhill to both its ends by relaxations in short steps, and gave the vibrations, by differences of its forces. Its basis is def2-SVP on H to F, and def2-TZVP on heavier atoms without the main groups' f functions, with diffuse functions on N, chalcogens and halogens. Every structure, vibration and energy here is from DFT or beyond. ", "energies": "Final energies are single points by PySCF, in the def2-TZVPD basis with density fitting, in SMD's continuum of water at 25 °C, with SMD18's radii for Br and I and at least 2 Å for each metal. Elements past Kr have def2's scalar-relativistic core potentials, and there is no other relativity, no spin–orbit coupling and no counterpoise correction. The second continuum is C-PCM, with 1.2 times the van der Waals radii (1.32 Å for H, and at least 2.4 Å for metals) and no surface tensions. The values in a vacuum are on the same structures. There most ions with two or more negative charges don't bind their last electrons, which only the basis holds in. CCSD(T) is a composite estimate of its basis limit in a vacuum, with ωB97M-V's solvation energy added: Hartree–Fock in quadruple zeta, MP2's correlation extrapolated from triple and quadruple zeta (both by PySCF), and Psi4's DLPNO-CCSD(T) less its local MP2 in triple zeta, with its normal cut-offs, but for a tight one on pairs and looser ones on triples. The bases are jun-cc-pV(n+d)Z for H, B to F and Al to Cl, cc-pwCVnZ for the d block, and aug-cc-pwCVnZ less its highest diffuse shell for the heavier p block, with core potentials from Cu on. The d block's outer cores and the heavier p block's d shells are correlated, and other cores are frozen. On 14 small reactions of ours, the local approximation was 0.014 eV (0.6% of their mean size) from canonical CCSD(T) on average, and at most 0.04 eV (3%), and bound every complex a little too weakly.", "charges_and_bond_orders": "Charges, Wiberg's bond orders (both in intrinsic atomic orbitals) and frontier levels are ωB97M-V's in SMD. Atoms are numbered by their lines in that point's own structure, and angles are in degrees.", "free_energies": "A free energy adds to each method's energy the zero-point and thermal terms of a rigid rotor and harmonic oscillator, with Grimme's free-rotor entropy for soft modes, at 1 mol/L. Each state is the lowest arrangement that was found for it, with no symmetry number or entropy of conformers, so values are for one bond. Changes of conformer and of hydrogen bonds, the moves of protons away from an intermediate's centre or within the reactants' and products' complexes, and a metal's uptake of water are all taken to be fast.", "barriers_and_rates": "The barrier is the largest rise in free energy along the path, from the separate reactants, their complex, or any intermediate that is reached before that rise's top. B3LYP-D4, with estimated thermal terms, judges which minima off the path are so reached. But where such a minimum seemed deep enough to raise the barrier, and its way in lay within about 30 kJ/mol of that top, ωB97M-V at 25 °C settles it for all methods. Every method's barrier is along the path that is lowest by ωB97M-V, which needn't be its own lowest. Rates are Eyring's, with no tunnelling or recrossing. The continuum is that of pure water at 25 °C at every temperature, which is a rough stand-in for a hot or concentrated bath, and its own entropy is counted in the energy. Bringing molecules together costs a gas's entropy here, so a barrier from the separate reactants probably grows too fast with temperature, by roughly 15 kJ/mol in 100 K, and these rates give no reliable activation energy."}, "known_errors": "These calculations missed their check against measurements, in every method. On 31 measured rates of molecules in water, ωB97M-V's barriers are 13 kJ/mol (17%) off on average, which is over a hundredfold in rate. It orders 49 of 53 clearly different pairs of molecules' rates rightly, but its differences are about as far off as the measured ones are large. Against 19 etch rates of Si, Ge and their compounds, each taken as one site's barrier, it's 27 kJ/mol (30%) off, and orders only 16 of 21 clear pairs rightly, so it doesn't predict selectivities. Its 22 activation energies are 30 kJ/mol (51%) too low on average. No molecule tested an oxidation, fluoride's attack on Si, or any bond of Si or Ge but Si–O, and nothing tested HfO₂, ZrO₂, a low-k film or any III–V compound but AlN. For Si–O bonds, ωB97M-V's barriers are 13 kJ/mol (19%) too high on average for four methylsiloxanes with H₃O⁺ and OH⁻, but 30 (30%) too low against six etch rates of silica. Water's own path also runs in such a bath, so a barrier above water's doesn't mean that this etchant slows the step. In our own tests, three new searches in place of the one, with an earlier and less thorough way of following them up, moved 102 barriers by 4 kJ/mol (6%) on average, 13 of them by over 10, and by at most 26. Converging and vibrating the structures again in a triple-zeta basis on every atom moved 21 smaller cases' barriers by 1.2 kJ/mol (1.4%) on average, and by at most 4. The forces leave out the grid's response. Adding it, on a finer grid, moved 34 structures' free energies by 0.3 kJ/mol on average (0.4% of a typical barrier), and by at most 3.", "separate_reactants": {"about": "The zero of every level is the cluster alone at 1 mol/L, and the etchant together with its waters at 1 mol/L, each in the continuum. Its metal has taken up no more water there, so the other levels include any that it then binds.", "cluster": {"centre": "Si6", "centre's_charge": 2.13, "centre's_neighbours": [{"atoms": "Si6–O5", "group": "O(Al), which leaves", "length_ang": 1.558, "bond_order": 0.89, "charge": -1.06, "hydrogen_bonds_accepted": 0}, {"atoms": "Si6–F7", "group": "F", "length_ang": 1.594, "bond_order": 0.65, "charge": -0.57, "hydrogen_bonds_accepted": 0, "angle_from_the_leaving_atom": 113}, {"atoms": "Si6–F8", "group": "F", "length_ang": 1.595, "bond_order": 0.64, "charge": -0.57, "hydrogen_bonds_accepted": 0, "angle_from_the_leaving_atom": 114}, {"atoms": "Si6–F9", "group": "F", "length_ang": 1.594, "bond_order": 0.65, "charge": -0.57, "hydrogen_bonds_accepted": 0, "angle_from_the_leaving_atom": 113}], "highest_filled_eV": -11.06, "lowest_empty_eV": 0.412, "imaginary_modes_counted_as_real_per_cm": ["29i"]}, "etchant_with_its_waters": {"molecules": "H₃O⁺ + 3 H₂O", "highest_filled_eV": -12.24, "imaginary_modes_counted_as_real_per_cm": ["30i"]}}, "mechanism": "associative: the centre takes a new group, and the bond breaks afterwards", "lowest_path_found": [{"point": "the reactants' complex", "molecules": "AlSiH₉O₆F₃⁺ + 2 H₂O", "free_energy_at_25_C_kJ_per_mol": {"ωB97M-V": -27.7, "PBE0-D3(BJ)": -17.3, "r²SCAN-D4": -26.9, "LC-ωPBE-D3(BJ)": -22.3, "ωB97M-V in C-PCM": -35.7}, "energy_without_thermal_terms_by_ωB97M-V_kJ_per_mol": -106.9, "centre": "Si6", "centre's_charge": 2.1, "centre's_neighbours": [{"atoms": "Si6–O5", "group": "O(Al), which leaves", "length_ang": 1.545, "bond_order": 0.94, "charge": -1.05, "hydrogen_bonds_accepted": 0}, {"atoms": "Si6–F7", "group": "F", "length_ang": 1.603, "bond_order": 0.63, "charge": -0.57, "hydrogen_bonds_accepted": 0, "angle_from_the_leaving_atom": 114}, {"atoms": "Si6–F8", "group": "F", "length_ang": 1.598, "bond_order": 0.64, "charge": -0.58, "hydrogen_bonds_accepted": 0, "angle_from_the_leaving_atom": 115}, {"atoms": "Si6–F9", "group": "F", "length_ang": 1.598, "bond_order": 0.64, "charge": -0.58, "hydrogen_bonds_accepted": 0, "angle_from_the_leaving_atom": 114}], "imaginary_modes_counted_as_real_per_cm": ["20i"]}, {"point": "saddle 1", "what": "Between the two ends of its descents, Si6–O13 forms and H14 moves from O13 to O1.", "unstable_mode_per_cm": "366i", "that_mode_mostly_changes": ["O1–H14", "O13–H14"], "free_energy_at_25_C_kJ_per_mol": {"ωB97M-V": -7.5, "PBE0-D3(BJ)": 2.5, "r²SCAN-D4": -12.2, "LC-ωPBE-D3(BJ)": -6.3, "ωB97M-V in C-PCM": -12.3}, "energy_without_thermal_terms_by_ωB97M-V_kJ_per_mol": -89.2, "centre": "Si6", "centre's_charge": 2.01, "centre's_neighbours": [{"atoms": "Si6–O5", "group": "O(Al), which leaves", "length_ang": 1.597, "bond_order": 0.83, "charge": -1.08, "hydrogen_bonds_accepted": 0}, {"atoms": "Si6–F7", "group": "F", "length_ang": 1.682, "bond_order": 0.54, "charge": -0.64, "hydrogen_bonds_accepted": 0, "angle_from_the_leaving_atom": 97}, {"atoms": "Si6–F8", "group": "F", "length_ang": 1.637, "bond_order": 0.59, "charge": -0.6, "hydrogen_bonds_accepted": 0, "angle_from_the_leaving_atom": 122}, {"atoms": "Si6–F9", "group": "F", "length_ang": 1.634, "bond_order": 0.59, "charge": -0.6, "hydrogen_bonds_accepted": 0, "angle_from_the_leaving_atom": 123}, {"atoms": "Si6–O13", "group": "OH₂", "length_ang": 1.928, "bond_order": 0.38, "charge": -0.74, "hydrogen_bonds_accepted": 1, "angle_from_the_leaving_atom": 89}], "other_changing_bonds": [{"atoms": "O1–H14", "length_ang": 1.286, "bond_order": 0.34}, {"atoms": "O13–H14", "length_ang": 1.138, "bond_order": 0.49}]}, {"point": "intermediate 1", "what": "an adduct", "molecules": "AlSiH₁₁O₇F₃⁺ + H₂O", "free_energy_at_25_C_kJ_per_mol": {"ωB97M-V": -23.8, "PBE0-D3(BJ)": -8.9, "r²SCAN-D4": -23.2, "LC-ωPBE-D3(BJ)": -19.8, "ωB97M-V in C-PCM": -21.0}, "energy_without_thermal_terms_by_ωB97M-V_kJ_per_mol": -120.4, "centre": "Si6", "centre's_charge": 1.98, "centre's_neighbours": [{"atoms": "Si6–O5", "group": "O(Al), which leaves", "length_ang": 1.615, "bond_order": 0.78, "charge": -1.09, "hydrogen_bonds_accepted": 0}, {"atoms": "Si6–F7", "group": "F", "length_ang": 1.638, "bond_order": 0.6, "charge": -0.6, "hydrogen_bonds_accepted": 0, "angle_from_the_leaving_atom": 121}, {"atoms": "Si6–F8", "group": "F", "length_ang": 1.742, "bond_order": 0.47, "charge": -0.62, "hydrogen_bonds_accepted": 1, "angle_from_the_leaving_atom": 95}, {"atoms": "Si6–F9", "group": "F", "length_ang": 1.758, "bond_order": 0.45, "charge": -0.62, "hydrogen_bonds_accepted": 1, "angle_from_the_leaving_atom": 94}, {"atoms": "Si6–O13", "group": "OH", "length_ang": 1.688, "bond_order": 0.66, "charge": -0.9, "hydrogen_bonds_accepted": 1, "angle_from_the_leaving_atom": 116}]}, {"point": "saddle 2", "what": "Between the two ends of its descents, H20 moves from O12 to O13 and H22 moves from O13 to O5.", "unstable_mode_per_cm": "566i", "that_mode_mostly_changes": ["O5–H22", "O13–H22"], "free_energy_at_25_C_kJ_per_mol": {"ωB97M-V": 8.7, "PBE0-D3(BJ)": 16.5, "r²SCAN-D4": -2.4, "LC-ωPBE-D3(BJ)": 8.3, "ωB97M-V in C-PCM": 7.2}, "energy_without_thermal_terms_by_ωB97M-V_kJ_per_mol": -77.7, "centre": "Si6", "centre's_charge": 2.0, "centre's_neighbours": [{"atoms": "Si6–O5", "group": "O(Al), which leaves", "length_ang": 1.656, "bond_order": 0.69, "charge": -0.98, "hydrogen_bonds_accepted": 1}, {"atoms": "Si6–F7", "group": "F", "length_ang": 1.701, "bond_order": 0.51, "charge": -0.65, "hydrogen_bonds_accepted": 0, "angle_from_the_leaving_atom": 93}, {"atoms": "Si6–F8", "group": "F", "length_ang": 1.638, "bond_order": 0.61, "charge": -0.59, "hydrogen_bonds_accepted": 0, "angle_from_the_leaving_atom": 120}, {"atoms": "Si6–F9", "group": "F", "length_ang": 1.738, "bond_order": 0.46, "charge": -0.61, "hydrogen_bonds_accepted": 1, "angle_from_the_leaving_atom": 93}, {"atoms": "Si6–O10", "group": "OH", "length_ang": 1.682, "bond_order": 0.67, "charge": -0.89, "hydrogen_bonds_accepted": 1, "angle_from_the_leaving_atom": 115}], "other_changing_bonds": [{"atoms": "O5–H22", "length_ang": 1.302, "bond_order": 0.33}, {"atoms": "O12–H20", "length_ang": 1.466, "bond_order": 0.23}, {"atoms": "O13–H20", "length_ang": 1.057, "bond_order": 0.6}, {"atoms": "O13–H22", "length_ang": 1.142, "bond_order": 0.49}]}, {"point": "intermediate 2", "what": "an adduct", "molecules": "AlSiH₁₁O₇F₃⁺ + H₂O", "free_energy_at_25_C_kJ_per_mol": {"ωB97M-V": -13.1, "PBE0-D3(BJ)": 1.9, "r²SCAN-D4": -10.9, "LC-ωPBE-D3(BJ)": -8.3, "ωB97M-V in C-PCM": -16.2}, "energy_without_thermal_terms_by_ωB97M-V_kJ_per_mol": -105.0, "centre": "Si6", "centre's_charge": 2.03, "centre's_neighbours": [{"atoms": "Si6–O5", "group": "OH(Al), which leaves", "length_ang": 1.791, "bond_order": 0.5, "charge": -0.86, "hydrogen_bonds_accepted": 0}, {"atoms": "Si6–F7", "group": "F", "length_ang": 1.679, "bond_order": 0.55, "charge": -0.63, "hydrogen_bonds_accepted": 0, "angle_from_the_leaving_atom": 178}, {"atoms": "Si6–F8", "group": "F", "length_ang": 1.647, "bond_order": 0.57, "charge": -0.58, "hydrogen_bonds_accepted": 1, "angle_from_the_leaving_atom": 90}, {"atoms": "Si6–F9", "group": "F", "length_ang": 1.631, "bond_order": 0.6, "charge": -0.59, "hydrogen_bonds_accepted": 0, "angle_from_the_leaving_atom": 88}, {"atoms": "Si6–O13", "group": "OH", "length_ang": 1.663, "bond_order": 0.69, "charge": -0.87, "hydrogen_bonds_accepted": 1, "angle_from_the_leaving_atom": 89}]}, {"point": "saddle 3", "what": "Between the two ends of its descents, Si6–O5 breaks and H18 moves from O13 to O3.", "unstable_mode_per_cm": "115i", "that_mode_mostly_changes": ["O3–H18", "O13–H18"], "free_energy_at_25_C_kJ_per_mol": {"ωB97M-V": 14.0, "PBE0-D3(BJ)": 25.0, "r²SCAN-D4": 9.6, "LC-ωPBE-D3(BJ)": 21.2, "ωB97M-V in C-PCM": 10.7}, "energy_without_thermal_terms_by_ωB97M-V_kJ_per_mol": -60.3, "centre": "Si6", "centre's_charge": 2.08, "centre's_neighbours": [{"atoms": "Si6–O5", "group": "OH(Al), which leaves", "length_ang": 2.912, "bond_order": 0.07, "charge": -0.98, "hydrogen_bonds_accepted": 0}, {"atoms": "Si6–F7", "group": "F", "length_ang": 1.596, "bond_order": 0.64, "charge": -0.58, "hydrogen_bonds_accepted": 0, "angle_from_the_leaving_atom": 73}, {"atoms": "Si6–F8", "group": "F", "length_ang": 1.607, "bond_order": 0.61, "charge": -0.57, "hydrogen_bonds_accepted": 1, "angle_from_the_leaving_atom": 73}, {"atoms": "Si6–F9", "group": "F", "length_ang": 1.606, "bond_order": 0.63, "charge": -0.59, "hydrogen_bonds_accepted": 0, "angle_from_the_leaving_atom": 171}, {"atoms": "Si6–O13", "group": "OH", "length_ang": 1.569, "bond_order": 0.94, "charge": -0.99, "hydrogen_bonds_accepted": 0, "angle_from_the_leaving_atom": 80}], "other_changing_bonds": [{"atoms": "O3–H18", "length_ang": 1.296, "bond_order": 0.33}, {"atoms": "O13–H18", "length_ang": 1.127, "bond_order": 0.5}]}, {"point": "the products' complex", "molecules": "AlH₁₁O₆²⁺ + SiOF₃⁻ + H₂O", "free_energy_at_25_C_kJ_per_mol": {"ωB97M-V": -1.1, "PBE0-D3(BJ)": 4.9, "r²SCAN-D4": -5.8, "LC-ωPBE-D3(BJ)": 3.1, "ωB97M-V in C-PCM": -1.1}, "energy_without_thermal_terms_by_ωB97M-V_kJ_per_mol": -82.9, "centre": "Si6", "centre's_charge": 2.08, "centre's_neighbours": [{"atoms": "Si6–O5", "group": "OH₂(Al), which leaves", "length_ang": 3.853, "bond_order": 0, "charge": -0.71, "hydrogen_bonds_accepted": 0}, {"atoms": "Si6–F7", "group": "F", "length_ang": 1.603, "bond_order": 0.63, "charge": -0.58, "hydrogen_bonds_accepted": 0}, {"atoms": "Si6–F8", "group": "F", "length_ang": 1.603, "bond_order": 0.63, "charge": -0.58, "hydrogen_bonds_accepted": 0}, {"atoms": "Si6–F9", "group": "F", "length_ang": 1.603, "bond_order": 0.63, "charge": -0.58, "hydrogen_bonds_accepted": 0}, {"atoms": "Si6–O10", "group": "O", "length_ang": 1.559, "bond_order": 0.99, "charge": -1.04, "hydrogen_bonds_accepted": 3}], "imaginary_modes_counted_as_real_per_cm": ["30i", "28i"]}], "barrier": {"at_25_C_kJ_per_mol": {"ωB97M-V": 41.8, "PBE0-D3(BJ)": 42.3, "r²SCAN-D4": 36.5, "LC-ωPBE-D3(BJ)": 43.6, "ωB97M-V in C-PCM": 46.5}, "range_over_the_methods_kJ_per_mol": 10.0, "that_range_as_percent_of_ωB97M-V's_barrier": 24, "by_ωB97M-V_it_runs": "from the reactants' complex to saddle 3", "its_parts_by_ωB97M-V_kJ_per_mol": {"energy_in_a_vacuum": 167.9, "the_continuum": -121.4, "zero_point_energy": -8.2, "thermal_enthalpy": -3.2, "minus_T_times_entropy": 6.7}, "the_same_rise_by_the_structures'_B3LYP-D4_kJ_per_mol": 49.3}, "rates": [{"celsius": 25, "barrier_by_ωB97M-V_kJ_per_mol": 41.8, "log10_of_the_rate_per_second_with_1_mol_per_L_of_etchant": {"ωB97M-V": 5.5, "PBE0-D3(BJ)": 5.4, "r²SCAN-D4": 6.4, "LC-ωPBE-D3(BJ)": 5.2, "ωB97M-V in C-PCM": 4.7}}, {"celsius": 80, "barrier_by_ωB97M-V_kJ_per_mol": 42.9, "log10_of_the_rate_per_second_with_1_mol_per_L_of_etchant": {"ωB97M-V": 6.5, "PBE0-D3(BJ)": 6.4, "r²SCAN-D4": 7.3, "LC-ωPBE-D3(BJ)": 6.3, "ωB97M-V in C-PCM": 5.8}}, {"celsius": 160, "barrier_by_ωB97M-V_kJ_per_mol": 44.6, "log10_of_the_rate_per_second_with_1_mol_per_L_of_etchant": {"ωB97M-V": 7.6, "PBE0-D3(BJ)": 6.4, "r²SCAN-D4": 8.2, "LC-ωPBE-D3(BJ)": 6.9, "ωB97M-V in C-PCM": 6.8}}], "other_minima": [{"point": "intermediate 3", "what": "an adduct", "molecules": "AlSiH₁₁O₇F₃⁺ + H₂O", "free_energy_at_25_C_kJ_per_mol": {"ωB97M-V": -9.9, "PBE0-D3(BJ)": 2.8, "r²SCAN-D4": -11.7, "LC-ωPBE-D3(BJ)": -6.5, "ωB97M-V in C-PCM": -16.6}, "energy_without_thermal_terms_by_ωB97M-V_kJ_per_mol": -94.6, "centre": "Si6", "centre's_charge": 2.01, "centre's_neighbours": [{"atoms": "Si6–O5", "group": "O(Al), which leaves", "length_ang": 1.591, "bond_order": 0.83, "charge": -1.08, "hydrogen_bonds_accepted": 0}, {"atoms": "Si6–F7", "group": "F", "length_ang": 1.702, "bond_order": 0.51, "charge": -0.61, "hydrogen_bonds_accepted": 1, "angle_from_the_leaving_atom": 96}, {"atoms": "Si6–F8", "group": "F", "length_ang": 1.632, "bond_order": 0.59, "charge": -0.6, "hydrogen_bonds_accepted": 0, "angle_from_the_leaving_atom": 124}, {"atoms": "Si6–F9", "group": "F", "length_ang": 1.626, "bond_order": 0.6, "charge": -0.6, "hydrogen_bonds_accepted": 0, "angle_from_the_leaving_atom": 123}, {"atoms": "Si6–O13", "group": "OH₂", "length_ang": 1.928, "bond_order": 0.39, "charge": -0.73, "hydrogen_bonds_accepted": 0, "angle_from_the_leaving_atom": 89}]}], "ways_into_side_wells": [{"from": "intermediate 1", "to": "intermediate 3", "point": "saddle 4", "what": "Between the two ends of its descents, H14 moves from O1 to O13.", "unstable_mode_per_cm": "360i", "that_mode_mostly_changes": ["O1–H14", "O13–H14"], "free_energy_at_25_C_kJ_per_mol": {"ωB97M-V": -7.3, "PBE0-D3(BJ)": 2.7, "r²SCAN-D4": -12.1, "LC-ωPBE-D3(BJ)": -6.1, "ωB97M-V in C-PCM": -10.3}, "energy_without_thermal_terms_by_ωB97M-V_kJ_per_mol": -89.1, "centre": "Si6", "centre's_charge": 2.01, "centre's_neighbours": [{"atoms": "Si6–O5", "group": "O(Al), which leaves", "length_ang": 1.597, "bond_order": 0.83, "charge": -1.08, "hydrogen_bonds_accepted": 0}, {"atoms": "Si6–F7", "group": "F", "length_ang": 1.682, "bond_order": 0.54, "charge": -0.64, "hydrogen_bonds_accepted": 0, "angle_from_the_leaving_atom": 97}, {"atoms": "Si6–F8", "group": "F", "length_ang": 1.637, "bond_order": 0.59, "charge": -0.6, "hydrogen_bonds_accepted": 0, "angle_from_the_leaving_atom": 123}, {"atoms": "Si6–F9", "group": "F", "length_ang": 1.634, "bond_order": 0.59, "charge": -0.6, "hydrogen_bonds_accepted": 0, "angle_from_the_leaving_atom": 122}, {"atoms": "Si6–O13", "group": "OH₂", "length_ang": 1.928, "bond_order": 0.38, "charge": -0.74, "hydrogen_bonds_accepted": 1, "angle_from_the_leaving_atom": 89}], "other_changing_bonds": [{"atoms": "O1–H14", "length_ang": 1.288, "bond_order": 0.34}, {"atoms": "O13–H14", "length_ang": 1.137, "bond_order": 0.49}]}], "net_reaction": {"about": "That bond's reaction with the neutral reagent, between separate molecules in the continuum with no explicit water, each at 1 mol/L but for water, which is pure. Against eight measured equilibria, ωB97M-V's net reactions are 28 kJ/mol (109%) too favourable for the four in which HF replaces a borate's OH, and 6 (47%) off on average for the rest.", "smiles": "O + [OH][Al]([OH])(<-[OH2])[O][Si](F)(F)F >> O[Si](F)(F)F + [OH][Al]([OH])([OH])<-[OH2]", "free_energy_at_25_C_kJ_per_mol": {"ωB97M-V": 27.1, "PBE0-D3(BJ)": 28.1, "r²SCAN-D4": 27.3, "LC-ωPBE-D3(BJ)": 29.3, "CCSD(T)": 28.9, "ωB97M-V in C-PCM": 28.3}, "energy_without_thermal_terms_by_ωB97M-V_kJ_per_mol": 51.0}, "other_saddles_or_held_points": {"about": "These are the structures' own B3LYP-D4 energies, with no thermal terms, above the reactants' complex. None is on the paths above.", "list": [{"between": ["an adduct", "an adduct"], "is_a_saddle": true, "energy_kJ_per_mol": 42.8, "changing_bonds_ang": ["O–H 1.23", "O–H 1.19"]}, {"between": ["the reactants' complex", "intermediate 3"], "is_a_saddle": true, "energy_kJ_per_mol": 45.1, "changing_bonds_ang": ["Si–O 2.30"]}, {"between": ["intermediate 2", "an adduct"], "is_a_saddle": true, "energy_kJ_per_mol": 51.4, "changing_bonds_ang": ["Si–O 3.02"]}, {"between": ["the products' complex", "an adduct"], "is_a_saddle": true, "energy_kJ_per_mol": 58.9, "changing_bonds_ang": ["O–H 1.04", "O–Si 2.79", "O–H 1.51"]}, {"between": ["intermediate 2", "a side reaction's product"], "is_a_saddle": true, "energy_kJ_per_mol": 73.5, "changing_bonds_ang": ["Al–O 2.69"]}, {"between": ["the products' complex", "an adduct"], "is_a_saddle": true, "energy_kJ_per_mol": 85.1, "changing_bonds_ang": ["O–H 1.04", "O–Si 2.90", "O–H 1.07", "O–H 1.40", "O–H 1.50"]}]}, "starts_in_the_search": 9696, "series": ["SiF₃ bound to a metal through O, in which what changes is the group that leaves", "SiF₃–OAl(OH)₂(H₂O) with each etchant"], "structures_ang": {"the separate cluster": ["O 1.405 0.826 1.718", "Al -0.058 0.468 0.868", "O -1.600 0.454 1.650", "O -0.196 1.809 -0.448", "O 0.146 -1.024 -0.011", "Si 0.246 -2.004 -1.217", "F -0.971 -3.029 -1.301", "F 0.281 -1.276 -2.635", "F 1.555 -2.912 -1.174", "H 1.425 1.574 2.329", "H -1.845 1.190 2.227", "H -0.971 1.849 -1.036", "H 0.582 2.076 -0.970"], "the reactants' complex": ["O -0.036 -2.593 -0.993", "Al 0.512 -0.675 -0.977", "O 0.722 -0.793 -2.748", "O -2.527 1.274 0.834", "O 0.337 -0.735 0.816", "Si 0.248 -0.615 2.353", "F -1.240 -0.377 2.900", "F 1.097 0.587 2.978", "F 0.751 -1.911 3.141", "O 2.405 -1.288 -0.742", "O 1.101 1.178 -0.857", "O -0.230 2.803 0.702", "O -1.369 -0.162 -1.119", "H 0.208 -3.138 -0.227", "H 0.537 -0.001 -3.268", "H -1.092 2.350 0.851", "H -3.399 1.658 0.646", "H -1.822 0.366 -0.406", "H 2.880 -1.023 0.062", "H 3.001 -1.114 -1.489", "H -2.633 0.766 1.655", "H 1.262 1.647 -1.690", "H 0.162 2.911 1.583", "H 0.611 1.814 -0.244", "H 0.188 -3.105 -1.787", "H -1.674 0.178 -1.974"], "saddle 1": ["O -1.004 -0.785 -0.960", "Al 0.632 -0.695 -0.120", "O -0.452 2.676 -1.480", "O 2.406 -0.752 0.714", "O 0.073 0.347 1.217", "Si -1.199 1.057 1.871", "F -0.605 1.140 3.442", "F -2.505 0.210 2.379", "F -1.412 2.678 1.845", "O 0.239 -2.392 0.826", "O 1.480 -1.893 -1.457", "O 1.275 0.724 -1.269", "O -2.052 1.080 0.141", "H -1.684 0.187 -0.461", "H -1.178 2.262 -0.960", "H 3.023 -1.481 0.536", "H 2.149 1.092 -1.065", "H -0.696 -2.660 0.823", "H -0.807 2.792 -2.374", "H 0.547 -2.476 1.744", "H 1.212 -2.827 -1.472", "H 1.501 -1.590 -2.380", "H 0.645 1.504 -1.398", "H -1.034 -0.797 -1.927", "H 2.466 -0.540 1.660", "H -3.020 1.139 0.126"], "intermediate 1": ["O -1.810 0.080 -1.914", "Al -0.856 0.301 -0.220", "O -2.088 -0.983 0.556", "O 0.199 1.641 -1.059", "O 0.337 -0.973 -0.505", "Si 1.207 -1.930 0.463", "F 1.642 -3.433 -0.021", "F 2.747 -1.375 -0.134", "F -0.211 -2.668 1.194", "O 2.743 1.169 -1.055", "O -2.175 1.701 0.142", "O -0.204 0.755 1.582", "O 1.569 -1.318 1.994", "H -1.324 0.268 -2.735", "H -2.724 -0.710 1.238", "H 3.147 1.197 -1.936", "H 0.031 2.580 -0.884", "H 2.448 -0.913 2.051", "H 1.205 1.492 -1.087", "H 2.800 0.228 -0.769", "H -2.934 1.793 -0.458", "H -1.575 -1.757 0.904", "H 0.162 1.645 1.717", "H 0.458 0.114 1.947", "H -2.293 -0.752 -2.057", "H -2.502 1.847 1.046"], "saddle 2": ["O 1.800 -1.433 -0.713", "Al 0.688 -0.333 0.477", "O 1.889 1.143 0.054", "O -0.261 0.879 1.679", "O -0.453 0.114 -0.939", "Si -1.314 1.482 -1.302", "F -2.767 0.627 -1.530", "F -1.426 2.002 -2.851", "F 0.092 2.495 -1.164", "O -1.933 2.299 0.032", "O 1.948 -0.657 1.942", "O -0.226 -1.833 0.979", "O -1.520 -2.047 -1.108", "H 1.682 -1.302 -1.670", "H 2.715 0.943 -0.416", "H -0.914 1.511 1.282", "H 0.248 1.367 2.347", "H 1.401 1.824 -0.477", "H -2.849 2.063 0.244", "H -1.099 -2.179 -0.147", "H 2.841 -0.274 1.951", "H -1.109 -0.984 -1.179", "H -0.745 -1.759 1.792", "H 2.015 -1.563 2.288", "H 1.784 -2.393 -0.562", "H -2.486 -1.994 -1.008"], "intermediate 2": ["O 0.738 2.064 0.313", "Al -0.677 0.746 0.602", "O -1.729 1.864 1.497", "O 2.926 0.573 0.137", "O 0.450 -0.510 -0.312", "Si 0.300 -1.776 -1.571", "F 0.217 -2.956 -2.762", "F -0.143 -0.631 -2.668", "F 1.897 -2.061 -1.396", "O 0.248 0.151 2.248", "O -1.960 -0.683 0.842", "O -1.424 1.240 -1.149", "O -0.889 -2.502 -0.662", "H 0.738 2.826 0.915", "H -1.641 2.807 1.312", "H 3.448 0.345 0.922", "H 3.560 0.652 -0.593", "H -0.189 0.386 3.083", "H -1.319 -3.274 -1.060", "H 1.667 1.713 0.282", "H 1.401 -0.294 -0.163", "H -2.894 -0.470 0.687", "H -2.388 1.335 -1.223", "H -1.116 0.741 -1.931", "H -1.738 -1.508 0.325", "H 0.516 -0.780 2.324"], "saddle 3": ["O 0.092 1.182 1.674", "Al -0.011 -0.101 0.185", "O -1.739 0.442 -0.149", "O 2.102 0.401 3.271", "O 0.129 -1.168 -1.242", "Si -1.333 -0.250 -3.588", "F -0.982 -1.787 -3.833", "F 0.056 0.559 -3.548", "F -1.938 0.184 -5.011", "O -0.719 -1.497 1.416", "O 0.852 1.328 -0.881", "O 1.781 -0.631 0.805", "O -2.370 0.097 -2.462", "H -1.626 -1.363 1.739", "H -2.048 1.309 0.150", "H 2.075 -1.524 0.568", "H 2.843 0.992 3.482", "H -2.091 0.259 -1.383", "H 0.762 1.030 2.391", "H -0.743 1.411 2.113", "H -0.286 -2.034 -1.159", "H 0.612 2.248 -0.687", "H 1.918 -0.095 4.085", "H 2.084 -0.435 1.726", "H -0.187 -1.769 2.182", "H 0.765 1.212 -1.845"], "the products' complex": ["O 3.004 -0.713 0.075", "Al 1.233 -0.845 0.048", "O -0.694 -1.083 0.111", "O 1.175 -1.622 1.852", "O 0.892 0.935 0.750", "Si -2.796 1.982 1.130", "F -3.713 0.966 1.965", "F -2.316 3.060 2.215", "F -3.836 2.785 0.212", "O -1.637 1.305 0.338", "O -0.902 1.390 -2.251", "O 1.286 -2.694 -0.619", "O 1.027 -0.286 -1.787", "H 3.384 0.111 0.405", "H -1.239 -0.238 0.189", "H 1.483 1.639 0.438", "H 1.900 -1.399 2.459", "H -1.096 -1.635 -0.579", "H -0.055 1.268 0.651", "H -1.605 1.037 -2.818", "H -1.291 1.433 -1.339", "H 0.276 0.356 -2.025", "H 1.717 -3.363 -0.060", "H 1.615 -2.834 -1.523", "H 0.349 -1.602 2.365", "H 1.838 0.049 -2.202"], "intermediate 3": ["O -1.045 0.025 -1.885", "Al 0.331 -0.378 -0.765", "O 1.600 0.678 -1.840", "O 1.828 -0.885 0.339", "O -0.031 0.938 0.392", "Si -1.236 1.642 1.156", "F -0.491 1.651 2.687", "F -2.516 0.833 1.766", "F -1.415 3.257 1.207", "O -0.722 -1.784 0.167", "O 0.935 -1.896 -1.919", "O 1.508 -0.269 2.864", "O -2.221 1.709 -0.499", "H -1.861 0.976 -1.169", "H 2.381 1.044 -1.391", "H 2.222 -1.766 0.250", "H 0.838 0.447 2.848", "H -1.689 -1.750 0.076", "H 1.219 1.398 -2.371", "H -0.534 -1.954 1.106", "H 0.361 -2.679 -1.952", "H 1.168 -1.685 -2.839", "H 2.283 0.115 3.303", "H -1.483 -0.671 -2.392", "H 1.759 -0.662 1.322", "H -3.189 1.665 -0.458"], "saddle 4": ["O -1.107 -0.634 -1.100", "Al 0.524 -0.738 -0.254", "O -0.348 2.784 -1.371", "O 2.282 -0.992 0.587", "O 0.020 0.208 1.174", "Si -1.213 0.931 1.886", "F -0.646 0.798 3.463", "F -2.588 0.136 2.286", "F -1.308 2.555 2.031", "O 0.003 -2.489 0.520", "O 1.248 -1.862 -1.721", "O 1.276 0.736 -1.257", "O -2.032 1.195 0.160", "H -1.722 0.339 -0.522", "H -0.030 3.571 -0.901", "H 2.826 -1.777 0.408", "H 2.171 1.021 -1.012", "H -0.951 -2.675 0.522", "H -1.061 2.411 -0.803", "H 0.326 -2.701 1.412", "H 1.979 -1.523 -2.265", "H 1.431 -2.800 -1.548", "H 0.704 1.569 -1.312", "H -1.131 -0.577 -2.065", "H 2.339 -0.808 1.539", "H -2.993 1.323 0.144"]}, "run_times": ["search by a learned potential (OrbMol-v2) plus a model of solvation (26 atoms): 535 s on 32 vCPUs (Intel Xeon).", "convergence of saddles, with the descents to their ends, by B3LYP-D4 in C-PCM water, in PySCF, 15 runs (26 atoms): 404 to 3,183 s each on 8 vCPUs (AMD EPYC, Intel Xeon).", "relaxation of the lowest candidates by B3LYP-D4 in C-PCM water, in PySCF, 10 runs (26 atoms): 333 to 967 s each on 8 vCPUs (AMD EPYC, Intel Xeon).", "search by a learned potential (OrbMol-v2) plus a model of solvation, 5 runs (13 to 26 atoms): 116 to 1,961 s each on 16 vCPUs (AMD EPYC, Intel Xeon).", "vibrations by B3LYP-D4 in C-PCM water, in PySCF, 13 runs (13 to 26 atoms): 168 to 1,728 s each on 16 vCPUs (AMD EPYC, Intel Xeon).", "def2-TZVPD single points in PySCF, in four functionals in SMD water, and in ωB97M-V also in C-PCM and a vacuum, 20 runs (26 atoms): 501 to 877 s each on 8 vCPUs (AMD EPYC, Intel Xeon).", "relaxation of the lowest candidates by B3LYP-D4 in C-PCM water, in PySCF, 5 runs (3 to 13 atoms): 16 to 320 s each on 4 vCPUs (AMD EPYC).", "vibrations by B3LYP-D4 in C-PCM water, in PySCF, 4 runs (3 to 13 atoms): 7 to 184 s each on 4 vCPUs (AMD EPYC, Intel Xeon).", "search by a learned potential (OrbMol-v2) plus a model of solvation, 3 runs (3 to 10 atoms): 10 to 229 s each on 4 vCPUs (AMD EPYC).", "def2-TZVPD single points in PySCF, in four functionals in SMD water, and in ωB97M-V also in C-PCM and a vacuum, 5 runs (3 to 13 atoms): 18 to 170 s each on 4 vCPUs (AMD EPYC)."]}